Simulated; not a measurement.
{"formula": "Na2Ge3P3", "space_group": "C2/m", "property": "refractive index and optical absorption", "method": {"name": "r²SCAN by independent particles, moved to HSE06's gap, without excitons, local fields, phonons or spin–orbit coupling", "program": "dft", "known_error": "In our tests on 54 crystals with direct gaps over 1.2 eV, it missed the refractive index measured below the gap by 3% on average, while Abbe numbers were about a quarter too high, and absorption near the edge was often only half the measured."}, "notes": ["The onsets share the error of HSE06's gap. In our tests on 150 semiconductors to which it gave 1 to 4 eV, HSE06 missed the measured gap by 0.3 eV on average, and was up to about 1 eV too narrow in ionic ones.", "Coordinates of k are in the reciprocal axes of the conventional cell.", "The remaining notes are on the crystal's structure and ground state.", "The gap in r²SCAN is typically 20 to 30% too narrow, by our tests."], "caution": "Some of these results are doubtful; see the notes after them.", "structure": {"cell": {"a": 17.614, "b": 3.615, "c": 11.374, "beta": 93.06}, "sites": [["Na", "4i", 0.1531, 0, 0.0345], ["Na", "4i", 0.1674, 0, 0.3608], ["Ge", "4i", 0.01, 0, 0.207], ["Ge", "4i", 0.0433, 0, 0.5885], ["Ge", "4i", 0.3273, 0, 0.2376], ["P", "4i", 0.2522, 0, 0.804], ["P", "4i", 0.373, 0, 0.4373], ["P", "4i", 0.4356, 0, 0.1288]], "relaxed_in": "r²SCAN", "starting_structure": "a calculated one from the Open Quantum Materials Database"}, "values": {"refractive_index_at_long_wavelengths": 2.92, "electronic_permittivity": 8.55, "refractive_index_at_589_nm": 3.36, "refractive_index_at_589_nm_by_polarisation": {"at 40° from c": 3.23, "at 43° from a": 3.41, "along b": 3.45}, "birefringence_at_long_wavelengths": 0.233, "birefringence_at_589_nm": 0.222, "abbe_number": null, "onset_of_direct_absorption_at_1_per_μm_eV": 2.31, "onset_above_band_gap_eV": 0.58, "onset_of_direct_absorption_at_10_per_μm_eV": 2.72, "direct_absorption_at_589_nm_per_μm": 0.27, "efficiency_of_an_ideal_solar_cell_0.5_μm_thick_by_direct_absorption_percent": 13.3}, "ground_state": {"method": "r²SCAN", "program": "dft", "energy_above_hull_meV_per_atom": 0, "magnetic_order": "none"}, "notes_on_the_results": {"notes": ["Every transition is moved up by 0.34 eV, which makes the least direct gap 2.06 eV, as in HSE06. The band gap in HSE06 is 1.73 eV, and without phonons nothing is absorbed between the two.", "The transition across r²SCAN's least direct gap, at a point near k = (1, 0, −0.22), is weak: its Kane energy 2|p|²/m is 0.18 eV, as a mean over polarisations. That is summed over the 2 transitions within about 0.03 eV of the lowest. The first transition at that point whose mean Kane energy is 1 eV or more lies 0.30 eV higher.", "Some polarisation reaches 1 per μm at 2.21 eV, and at 2.45 eV all of them do, a spread of 0.25 eV. The first polarisation lies perpendicular to the ab plane and the last along b, 90° apart.", "Up to 9 eV, the mean ε₂, smoothed, has a peak of 17 at 4.7 eV.", "Light of 589 nm lies above the direct gap, so the index there is the real part of a complex one, which we haven't tested and which can change fast with the wavelength. The mean index rises by 0.4854 from 656 to 486 nm, for an Abbe number of 4.9, which doesn't count, since the crystal absorbs at or near those wavelengths.", "Sunlight (AM1.5G) offers 21.8 mA/cm² above the band gap of 1.73 eV, of which a film 500 nm thick on a mirror, with no reflection at its front, absorbs 10.2 by direct transitions. With only the radiative loss of a perfect absorber with that gap, a film's efficiency would be 13.3%. With so indirect a gap a real film also absorbs with a phonon's help, as silicon does, and could be far more efficient."]}, "run_times": {"this_property": ["HSE06 single point with band energies (16 atoms, 60 k-points, bands at 9 k-points): 25 s on 32 vCPUs (AMD EPYC).", "r²SCAN single point with independent-particle optics, 2 runs (16 atoms, 60 k-points): 28 s (1 k-point for the optics, 27 empty bands) and 10 min (68 empty bands) on 4 vCPUs (AMD EPYC).", "Together these used 57 vCPU-minutes."]}}